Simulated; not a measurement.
{"series": "β-Hydride elimination from NHMe in M(NHMe)(OMe)3, in the gas", "what_changes": "the central atom, M", "about": "These values are gathered from the members' own records, and the series may have further members that aren't given here. A pair of members is compared in the methods that have both. The methods disagree on it if two put it in opposite orders, each by more than any stated margin, and it's otherwise too close to tell if one is within that margin. Signs are counted likewise. A percentage is null where the mean size is within the margin. Agreement between methods doesn't show that they're right.", "quantities": [{"quantity": "the reaction's enthalpy at 298 K, in kJ/mol", "methods_and_checks": ["Single points, in Gaussian bases, on PBE0-D3(BJ) structures, with shared vibrational and spin–orbit terms. CCSD(T) is in a triple-zeta basis, with MP2's correction to quadruple zeta. A member may never have been made. The check that follows covers only the members that are marked as within it. On 16 measured enthalpies of reductive elimination (of H2, CH4, SiH4 or a halogen, mostly from groups 13 and 14), ωB97M-V is off by a mean of 11 kJ/mol (3.7%), and passes the marks that were set beforehand."], "members": [{"member": "Ti(NHMe)(OMe)3", "ωB97M-V": 186.1, "PBE0-D3(BJ)": 205.7, "r²SCAN-D4": 206.4, "ωB97M(2)": 192.3, "CCSD(T)": 190.6}, {"member": "Zr(NHMe)(OMe)3", "ωB97M-V": 193.2, "PBE0-D3(BJ)": 208.3, "r²SCAN-D4": 204.9, "ωB97M(2)": 195.7, "CCSD(T)": 192.7}, {"member": "Hf(NHMe)(OMe)3", "ωB97M-V": 191.1, "PBE0-D3(BJ)": 205.2, "r²SCAN-D4": 202.7, "ωB97M(2)": 194.2, "CCSD(T)": 193.2}, {"member": "Si(NHMe)(OMe)3", "ωB97M-V": 182.3, "PBE0-D3(BJ)": 191.6, "r²SCAN-D4": 186.8, "ωB97M(2)": 179.9, "CCSD(T)": 176.2}], "agreement": {"margin": 4.0, "all methods": {"on_each_member's_sign": {"agree": 4, "disagree": 0}, "on_each_pair's_order": {"agree": 2, "disagree": 0, "too_close_to_tell": 4}}, "PBE0-D3(BJ) against ωB97M-V": {"on_each_member's_sign": {"agree": 4, "disagree": 0}, "on_each_pair's_order": {"agree": 2, "disagree": 0, "too_close_to_tell": 4}, "mean_difference": 14.5, "mean_absolute_difference_as_percent_of_the_mean_size": 7.7, "mean_absolute_difference_in_changes_between_members_as_percent_of_their_mean_size": 84.6}, "r²SCAN-D4 against ωB97M-V": {"on_each_member's_sign": {"agree": 4, "disagree": 0}, "on_each_pair's_order": {"agree": 2, "disagree": 0, "too_close_to_tell": 4}, "mean_difference": 12.0, "mean_absolute_difference_as_percent_of_the_mean_size": 6.4, "mean_absolute_difference_in_changes_between_members_as_percent_of_their_mean_size": 126.0}, "ωB97M(2) against ωB97M-V": {"on_each_member's_sign": {"agree": 4, "disagree": 0}, "on_each_pair's_order": {"agree": 2, "disagree": 0, "too_close_to_tell": 4}, "mean_difference": 2.35, "mean_absolute_difference_as_percent_of_the_mean_size": 1.9, "mean_absolute_difference_in_changes_between_members_as_percent_of_their_mean_size": 70.0}, "CCSD(T) against ωB97M-V": {"on_each_member's_sign": {"agree": 4, "disagree": 0}, "on_each_pair's_order": {"agree": 2, "disagree": 0, "too_close_to_tell": 4}, "mean_difference": 0.0, "mean_absolute_difference_as_percent_of_the_mean_size": 1.8, "mean_absolute_difference_in_changes_between_members_as_percent_of_their_mean_size": 91.2}}}, {"quantity": "the saddle point's enthalpy over the separate reactants at 298 K, in kJ/mol", "methods_and_checks": ["Single points, in Gaussian bases, on PBE0-D3(BJ) structures, with shared vibrational and spin–orbit terms. CCSD(T) is in a triple-zeta basis, with MP2's correction to quadruple zeta. A member may never have been made. The check that follows covers only the members that are marked as within it. A check on 9 measured activation energies (of β-hydride elimination from alkyls of B, Al and Ga, and of the decay of SiH4, Si2H6 and GeH4) missed its marks, as only 5 gave a saddle in PBE0. With ωB97M-V added for such saddles, 9 of the same cases give one, and ωB97M-V is off by a mean of 10 kJ/mol (6.3%), and most on Si2H6, whose saddle lies under its products. Its changes between like molecules are 83% off, and too few are clear for a verdict."], "members": [{"member": "Ti(NHMe)(OMe)3", "note": "In enthalpy the saddle lies below the separate products, so parting those takes more than this barrier.", "ωB97M-V": 182.7, "PBE0-D3(BJ)": 195.2, "r²SCAN-D4": 186.8, "ωB97M(2)": 185.4, "CCSD(T)": 183.8}, {"member": "Zr(NHMe)(OMe)3", "note": "In enthalpy the saddle lies below the separate products, so parting those takes more than this barrier.", "ωB97M-V": 169.0, "PBE0-D3(BJ)": 179.6, "r²SCAN-D4": 168.4, "ωB97M(2)": 172.0, "CCSD(T)": 170.2}, {"member": "Hf(NHMe)(OMe)3", "note": "In enthalpy the saddle lies below the separate products, so parting those takes more than this barrier.", "ωB97M-V": 176.3, "PBE0-D3(BJ)": 183.6, "r²SCAN-D4": 173.3, "ωB97M(2)": 178.0, "CCSD(T)": 180.4}, {"member": "Si(NHMe)(OMe)3", "ωB97M-V": 327.8, "PBE0-D3(BJ)": 320.6, "r²SCAN-D4": 309.4, "ωB97M(2)": 331.0, "CCSD(T)": 331.7}], "agreement": {"margin": 4.0, "all methods": {"on_each_member's_sign": {"agree": 4, "disagree": 0}, "on_each_pair's_order": {"agree": 4, "disagree": 0, "too_close_to_tell": 2}}, "PBE0-D3(BJ) against ωB97M-V": {"on_each_member's_sign": {"agree": 4, "disagree": 0}, "on_each_pair's_order": {"agree": 5, "disagree": 0, "too_close_to_tell": 1}, "mean_difference": 5.8, "mean_absolute_difference_as_percent_of_the_mean_size": 4.4, "mean_absolute_difference_in_changes_between_members_as_percent_of_their_mean_size": 12.9}, "r²SCAN-D4 against ωB97M-V": {"on_each_member's_sign": {"agree": 4, "disagree": 0}, "on_each_pair's_order": {"agree": 6, "disagree": 0}, "mean_difference": -4.48, "mean_absolute_difference_as_percent_of_the_mean_size": 3.0, "mean_absolute_difference_in_changes_between_members_as_percent_of_their_mean_size": 14.5}, "ωB97M(2) against ωB97M-V": {"on_each_member's_sign": {"agree": 4, "disagree": 0}, "on_each_pair's_order": {"agree": 6, "disagree": 0}, "mean_difference": 2.65, "mean_absolute_difference_as_percent_of_the_mean_size": 1.2, "mean_absolute_difference_in_changes_between_members_as_percent_of_their_mean_size": 1.0}, "CCSD(T) against ωB97M-V": {"on_each_member's_sign": {"agree": 4, "disagree": 0}, "on_each_pair's_order": {"agree": 5, "disagree": 0, "too_close_to_tell": 1}, "mean_difference": 2.57, "mean_absolute_difference_as_percent_of_the_mean_size": 1.2, "mean_absolute_difference_in_changes_between_members_as_percent_of_their_mean_size": 2.4}}}]}